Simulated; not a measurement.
{"formula": "BaSr5S6", "space_group": "C2/m", "property": "infrared spectrum", "method": {"name": "r²SCAN+rVV10, from the harmonic vibrations at Γ and the Born charges, with the response to a field in r²SCAN", "program": "dft", "known_error": "In our tests of r²SCAN on 200 measured infrared and Raman lines of 41 crystals, half of the frequencies were within 1.6% and nine in ten within 7%, soft ones worst, but no intensity was compared with a measurement."}, "notes": ["By symmetry, the optical modes are 7Ag + 8Bg, seen in Raman spectra alone; and 7Au + 11Bu, seen in infrared spectra alone.", "Only a few kinds of bond are examined in naming a mode's motion, so it may also stretch others.", "The lines are at their harmonic, transverse frequencies. Stability away from Γ wasn't calculated. Intensities are areas, averaged over directions and for a mole of the formula as it's written. A relative one has the largest as 100, and is null where symmetry forbids the line. Brackets give the direction of the field that is absorbed. Only the main shares of the kinetic energy are given.", "The remaining notes are on the crystal's structure and ground state.", "The gap in r²SCAN+rVV10 is typically 20 to 30% too narrow, by our tests."], "caution": "Some of these results are doubtful; see the notes after them.", "values": {"infrared_active_lines": 18, "strongest_line_cm-1": 178, "its_intensity_km_per_mol": 964, "total_intensity_km_per_mol": 4217, "highest_polar_longitudinal_frequency_cm-1": 289, "lines": [{"frequency_cm-1": 92, "symmetry": "Bu (⊥ b)", "relative_intensity": 0, "raman_active": false, "kinetic_energy": "Ba 63%, Sr 31%"}, {"frequency_cm-1": 96, "symmetry": "Au (∥ b)", "relative_intensity": 0, "raman_active": false, "kinetic_energy": "Ba 53%, Sr 44%"}, {"frequency_cm-1": 97, "symmetry": "Bu (⊥ b)", "relative_intensity": 0, "raman_active": false, "kinetic_energy": "Ba 57%, Sr 39%"}, {"frequency_cm-1": 103, "symmetry": "Bg", "relative_intensity": null, "raman_active": true, "kinetic_energy": "Sr 96%"}, {"frequency_cm-1": 104, "symmetry": "Bu (⊥ b)", "relative_intensity": 0, "raman_active": false, "kinetic_energy": "Sr 92%"}, {"frequency_cm-1": 108, "symmetry": "Bg", "relative_intensity": null, "raman_active": true, "kinetic_energy": "Sr 96%"}, {"frequency_cm-1": 108, "symmetry": "Au (∥ b)", "relative_intensity": 0, "raman_active": false, "kinetic_energy": "Sr 91%"}, {"frequency_cm-1": 115, "symmetry": "Bg", "relative_intensity": null, "raman_active": true, "kinetic_energy": "Sr 93%"}, {"frequency_cm-1": 115, "symmetry": "Ag", "relative_intensity": null, "raman_active": true, "kinetic_energy": "Sr 94%"}, {"frequency_cm-1": 115, "symmetry": "Bu (⊥ b)", "relative_intensity": 0, "raman_active": false, "kinetic_energy": "Sr 88%"}, {"frequency_cm-1": 135, "symmetry": "Au (∥ b)", "relative_intensity": 2, "raman_active": false, "kinetic_energy": "Sr 77%, Ba 20%"}, {"frequency_cm-1": 138, "symmetry": "Bu (⊥ b)", "relative_intensity": 3, "raman_active": false, "kinetic_energy": "Sr 78%, Ba 16%"}, {"frequency_cm-1": 143, "symmetry": "Bg", "relative_intensity": null, "raman_active": true, "kinetic_energy": "Sr 96%"}, {"frequency_cm-1": 145, "symmetry": "Ag", "relative_intensity": null, "raman_active": true, "kinetic_energy": "Sr 99%"}, {"frequency_cm-1": 171, "symmetry": "Bu (⊥ b)", "relative_intensity": 41, "raman_active": false, "kinetic_energy": "Sr 60%, S 33%"}, {"frequency_cm-1": 177, "symmetry": "Bu (⊥ b)", "relative_intensity": 77, "raman_active": false, "kinetic_energy": "S 62%, Sr 35%", "motion": "stretches Sr–S"}, {"frequency_cm-1": 178, "symmetry": "Au (∥ b)", "relative_intensity": 100, "raman_active": false, "kinetic_energy": "S 77%, Sr 23%", "motion": "stretches Sr–S"}, {"frequency_cm-1": 179, "symmetry": "Bu (⊥ b)", "relative_intensity": 91, "raman_active": false, "kinetic_energy": "S 58%, Sr 41%", "motion": "stretches Sr–S"}, {"frequency_cm-1": 179, "symmetry": "Bg", "relative_intensity": null, "raman_active": true, "kinetic_energy": "S 99%", "motion": "stretches Sr–S"}, {"frequency_cm-1": 180, "symmetry": "Ag", "relative_intensity": null, "raman_active": true, "kinetic_energy": "S 99%", "motion": "stretches Sr–S"}, {"frequency_cm-1": 184, "symmetry": "Bu (⊥ b)", "relative_intensity": 30, "raman_active": false, "kinetic_energy": "S 92%", "motion": "stretches Sr–S"}, {"frequency_cm-1": 190, "symmetry": "Au (∥ b)", "relative_intensity": 34, "raman_active": false, "kinetic_energy": "S 92%", "motion": "stretches Sr–S"}, {"frequency_cm-1": 193, "symmetry": "Bg", "relative_intensity": null, "raman_active": true, "kinetic_energy": "S 95%", "motion": "stretches Sr–S"}, {"frequency_cm-1": 201, "symmetry": "Ag", "relative_intensity": null, "raman_active": true, "kinetic_energy": "S 96%", "motion": "stretches Sr–S"}, {"frequency_cm-1": 204, "symmetry": "Bg", "relative_intensity": null, "raman_active": true, "kinetic_energy": "S 93%", "motion": "stretches Sr–S"}, {"frequency_cm-1": 211, "symmetry": "Bu (⊥ b)", "relative_intensity": 27, "raman_active": false, "kinetic_energy": "S 90%"}, {"frequency_cm-1": 214, "symmetry": "Bg", "relative_intensity": null, "raman_active": true, "kinetic_energy": "S 95%"}, {"frequency_cm-1": 219, "symmetry": "Au (∥ b)", "relative_intensity": 0, "raman_active": false, "kinetic_energy": "S 99%", "motion": "stretches Sr–S"}, {"frequency_cm-1": 221, "symmetry": "Bu (⊥ b)", "relative_intensity": 21, "raman_active": false, "kinetic_energy": "S 88%"}, {"frequency_cm-1": 225, "symmetry": "Ag", "relative_intensity": null, "raman_active": true, "kinetic_energy": "S 99%", "motion": "stretches Sr–S"}, {"frequency_cm-1": 229, "symmetry": "Ag", "relative_intensity": null, "raman_active": true, "kinetic_energy": "S 99%"}, {"frequency_cm-1": 230, "symmetry": "Au (∥ b)", "relative_intensity": 9, "raman_active": false, "kinetic_energy": "S 96%"}, {"frequency_cm-1": 253, "symmetry": "Ag", "relative_intensity": null, "raman_active": true, "kinetic_energy": "S 99%"}]}, "structure": {"cell": {"a": 7.451, "b": 12.905, "c": 7.448, "beta": 109.5}, "sites": [["Ba", "2a", 0, 0, 0], ["Sr", "2d", 0, 0.5, 0.5], ["Sr", "4g", 0, 0.3331, 0], ["Sr", "4h", 0, 0.1661, 0.5], ["S", "4i", 0.2568, 0, 0.7447], ["S", "8j", 0.2441, 0.329, 0.7456]], "relaxed_in": "r²SCAN+rVV10", "starting_structure": "a calculated one from the Alexandria database"}, "ground_state": {"method": "r²SCAN+rVV10", "program": "dft", "energy_above_hull_meV_per_atom": 11, "magnetic_order": "none"}, "notes_on_the_results": {"notes": ["The second strongest line, at 179 cm⁻¹, is 91% as strong as the strongest, so a small error could make them change places.", "The Born charges, as means over directions and each element's atoms, are 2.58 for Ba, 2.36 for Sr and −2.40 for S."]}, "run_times": {"this_property": ["r²SCAN+rVV10 finite-difference Γ-point phonons with their ground state (12 atoms, 3×3×3 k-mesh): 49 s on 16 vCPUs (AMD EPYC).", "r²SCAN DFPT permittivity and Born charges with their ground state (12 atoms, 3×3×3 k-mesh, further k-points of its own for the field's response): 19 s on 16 vCPUs (AMD EPYC).", "Together these used 18 vCPU-minutes."]}}